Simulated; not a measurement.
{"material": "amorphous SiO₂/largely crystalline HfO₂ with an oxide layer of 50% Ce and 50% Ga", "family": "dipole layers between amorphous silica and largely crystalline hafnia", "design": {"dopant": "Ce", "codopant": "Ga", "share": 50}, "added_cations_1e14_per_cm2": {"Ce": 3.63, "Ga": 3.63}, "method": "Learned potentials made this structure. NEP89 quenched the two films, and PET-MAD relaxed them, and then, with every mass set to 25 u, melted the middle of the stack at 5000 K, held it at 3200 K for 4.5 ps, cooled it to 1400 K in 9 ps and then to 100 K, and relaxed it. r²SCAN at 500 eV (PAW, Γ point, dipole correction) then relaxed it for up to 12 steps, towards 0.12 eV/Å. Atoms tagged 0 stayed where the potentials put them, and those tagged 2 moved as one body. The undoped stacks' and crystalline oxides' values were calculated beforehand in the DFT code, with the same PAW files. A threshold shift is the vacuum step of a blank, which is the same stack with a layer of HfO₂, less this stack's.", "check_against_measurements": "This method missed its check: for six elements, differences between mean shifts were 0.32 V off, where 0.25 was allowed and predicting no change gives 0.44. That supports a large change's direction, and not its size. The other quantities are unchecked. No measured shift was compared for Ce. No measured shift was compared for Ga.", "limits": "There is no silicon channel, gate metal or fixed charge, and the layer was put at the interface by hand. The potentials have no explicit long-range electrostatics. PET-MAD's energies favour large dipoles more than r²SCAN's do, so it probably exaggerates differences between layers. The slab's free faces can set its gap. The melt's height is fixed by an assumed volume for each oxide, which the added thickness mostly repeats.", "note": "This is one small glass. Its step scatters from glass to glass by 0.6 to 1.2 V, depending on the layer, so only the mean of many is a prediction. A state's shares are as the DFT code divides it among the atoms, and another division would give other shares.", "zero_of_the_shifts": "The blank only adds HfO₂ to HfO₂, which should shift nothing, yet its vacuum step lies 0.26 ± 0.05 V from that of the stack with no layer, for an unknown cause. So the zero of these shifts is unsure by about that much, and those from the blank were mostly more negative than the measured ones. This layer's mean shift is negative from the blank and positive from the stack with no layer, so the calculation doesn't show which way it moves a threshold.", "threshold_shift_of_all_cells_V": {"mean": -0.253, "standard_error": 0.059, "cells": 126, "mean_from_the_stack_with_no_layer": 0.024}, "r2SCAN": {"vacuum_step_hafnia_less_silica_eV": -1.246, "slab_gap_eV": 1.152, "highest_filled_state_shares": {"O": 0.95, "Si": 0.0, "Hf": 0.03, "Ga": 0.01, "Ce": 0.01}, "lowest_empty_state_shares": {"O": 0.03, "Si": 0.0, "Hf": 0.0, "Ga": 0.0, "Ce": 0.97}, "threshold_shift_V": -0.681, "largest_force_left_eV_per_angstrom": 0.101, "dopants": {"Ce": {"effective_coordination_number": 4.97, "oxygen_bond_angstrom": 2.211, "share_of_its_oxygens_on_Si": 0.29, "share_of_its_oxygens_on_Hf": 0.76}, "Ga": {"effective_coordination_number": 4.11, "oxygen_bond_angstrom": 1.862, "share_of_its_oxygens_on_Si": 0.5, "share_of_its_oxygens_on_Hf": 0.62}}, "Si_O_Si_bridges": 39, "oxygens_on_one_Si": 19, "O_O_bonds": 0}, "structure_from_the_learned_potentials": {"cell_angstrom": [10.5, 10.5, 29.0], "elements": "O O O O Si O O Si Si Si O O Si O O O O Si Si O O O O O Si Si O Si O O O O O Si Si Si O Si Si Si Si O O O O O O Si O O O O O O O O O O Si Si Si O O Si O O Si O O O Si O O O O O Hf O O Hf O O O O Hf O O O O O O O Hf O Hf O Hf O O Hf O O Hf Hf Hf Hf O Hf Hf O O Hf O O Hf O O O O O O Hf Hf O Hf O O O O O Hf Hf Hf O O Hf O Hf O O Hf O O O Ga O O O O Ga Ce O Ce O O O O O Ce O Ga O Ce O Ga O", "tags": "1011010000011000100100010110010101111111100011011001010111101110100100012111122221221221111122111222111211122112121221212111211212122222122112221111111111111111111111", "positions_angstrom": [[2.776, 7.805, 9.174], [8.428, 9.501, 7.444], [1.23, 2.587, 9.632], [0.348, 7.753, 15.996], [6.46, 1.243, 5.968], [5.613, 3.616, 16.108], [7.334, 5.438, 5.685], [0.918, 10.482, 6.482], [5.293, 10.36, 8.213], [8.407, 6.592, 6.143], [3.147, 2.494, 6.051], [0.711, 4.626, 16.521], [5.103, 7.876, 12.663], [2.041, 4.934, 6.021], [6.105, 4.55, 7.934], [6.341, 0.931, 7.56], [5.287, 0.162, 9.791], [0.314, 2.493, 8.295], [7.405, 8.448, 8.14], [5.268, 1.279, 12.116], [0.814, 1.424, 7.204], [8.409, 8.034, 5.313], [5.873, 8.886, 7.751], [4.531, 5.534, 9.811], [0.693, 5.272, 6.889], [4.519, 0.766, 18.659], [8.341, 5.572, 12.047], [3.574, 0.929, 6.096], [9.287, 2.164, 8.688], [5.151, 2.857, 9.927], [3.861, 0.274, 7.572], [3.889, 1.183, 14.286], [2.281, 0.068, 5.584], [9.247, 8.813, 10.319], [9.502, 8.086, 15.092], [3.586, 6.819, 10.277], [9.031, 6.915, 14.041], [1.24, 7.883, 8.564], [8.919, 1.46, 10.139], [8.242, 7.09, 12.595], [1.862, 4.53, 15.426], [7.872, 6.982, 7.635], [10.147, 10.115, 5.533], [5.003, 0.852, 5.298], [4.202, 6.848, 13.567], [0.006, 8.072, 9.608], [0.218, 3.897, 7.554], [5.764, 1.494, 10.601], [0.852, 4.072, 12.024], [9.927, 5.966, 6.118], [1.153, 6.205, 8.116], [6.482, 0.697, 14.453], [7.592, 0.254, 5.307], [9.39, 1.049, 16.432], [3.555, 4.084, 8.062], [7.369, 1.62, 10.51], [4.598, 7.803, 11.111], [3.731, 4.042, 13.051], [0.871, 2.656, 11.228], [6.264, 4.364, 6.303], [5.18, 0.465, 13.557], [9.437, 10.427, 10.253], [4.797, 9.384, 13.284], [4.898, 4.13, 8.975], [1.901, 1.703, 12.017], [6.743, 2.852, 5.853], [3.355, 4.049, 6.436], [2.396, 6.322, 11.23], [0.94, 9.397, 7.686], [4.732, 4.597, 5.747], [8.635, 9.6, 5.835], [7.758, 8.518, 9.7], [4.516, 9.584, 21.887], [5.886, 7.756, 20.0], [2.624, 2.839, 17.672], [4.299, 0.798, 17.009], [1.921, 9.784, 19.531], [7.285, 0.838, 23.646], [1.987, 9.582, 21.681], [0.745, 2.584, 23.269], [7.285, 7.84, 23.658], [3.654, 8.223, 16.427], [7.285, 4.333, 23.653], [4.842, 4.338, 23.695], [9.69, 1.009, 18.441], [4.842, 7.832, 23.698], [4.521, 2.586, 21.882], [8.724, 4.046, 15.76], [8.454, 8.05, 16.326], [5.08, 2.39, 18.677], [5.782, 4.398, 19.78], [0.603, 0.773, 20.059], [5.99, 2.585, 23.275], [9.764, 9.584, 21.89], [2.554, 1.262, 16.27], [9.532, 9.451, 14.277], [6.906, 2.613, 19.634], [4.843, 0.837, 23.698], [7.236, 6.093, 21.697], [5.989, 9.584, 23.279], [8.502, 7.635, 19.942], [3.09, 7.829, 20.114], [9.641, 7.643, 18.09], [0.74, 6.085, 23.271], [1.776, 2.482, 19.505], [1.798, 6.249, 19.588], [8.996, 9.569, 18.413], [3.402, 7.834, 22.166], [5.985, 6.085, 23.279], [8.314, 4.318, 20.008], [8.209, 6.038, 17.82], [8.649, 7.836, 22.18], [6.324, 8.637, 17.708], [7.235, 9.586, 21.693], [4.494, 7.812, 18.464], [4.519, 6.086, 21.878], [10.097, 4.338, 23.7], [0.015, 2.923, 18.682], [2.038, 7.838, 23.645], [0.045, 5.827, 18.735], [9.765, 6.088, 21.885], [9.514, 4.342, 17.626], [7.213, 9.342, 19.482], [3.299, 1.081, 19.924], [3.405, 4.336, 22.163], [3.803, 9.698, 18.69], [8.328, 0.954, 20.028], [1.992, 2.587, 21.681], [5.938, 0.41, 19.426], [2.038, 4.331, 23.638], [5.257, 4.836, 14.537], [3.407, 0.835, 22.164], [8.653, 4.337, 22.178], [10.098, 0.836, 23.698], [9.768, 2.588, 21.886], [0.744, 9.582, 23.27], [9.376, 2.056, 14.005], [8.655, 0.836, 22.175], [2.038, 0.832, 23.634], [1.494, 0.033, 15.036], [7.024, 5.967, 19.611], [1.989, 6.091, 21.685], [10.096, 7.833, 23.702], [7.24, 2.59, 21.692], [2.906, 2.404, 13.341], [0.867, 8.183, 18.999], [9.757, 2.292, 11.277], [6.704, 7.598, 12.701], [1.409, 0.482, 17.806], [2.304, 5.16, 12.556], [9.053, 4.063, 13.401], [5.687, 6.148, 17.915], [2.48, 7.992, 14.985], [2.675, 4.332, 19.944], [6.278, 6.31, 15.206], [3.117, 6.254, 18.149], [9.124, 8.181, 11.786], [8.036, 2.626, 17.951], [4.317, 4.315, 17.916], [6.888, 3.743, 13.797], [10.201, 0.543, 14.838], [3.407, 4.989, 15.764], [7.418, 2.271, 15.64], [1.955, 2.922, 14.939], [6.882, 7.104, 16.676], [1.509, 5.592, 14.192]]}, "structure_after_r2SCAN": {"cell_angstrom": [10.5, 10.5, 29.0], "elements": "O O O O Si O O Si Si Si O O Si O O O O Si Si O O O O O Si Si O Si O O O O O Si Si Si O Si Si Si Si O O O O O O Si O O O O O O O O O O Si Si Si O O Si O O Si O O O Si O O O O O Hf O O Hf O O O O Hf O O O O O O O Hf O Hf O Hf O O Hf O O Hf Hf Hf Hf O Hf Hf O O Hf O O Hf O O O O O O Hf Hf O Hf O O O O O Hf Hf Hf O O Hf O Hf O O Hf O O O Ga O O O O Ga Ce O Ce O O O O O Ce O Ga O Ce O Ga O", "tags": "1011010000011000100100010110010101111111100011011001010111101110100100012111122221221221111122111222111211122112121221212111211212122222122112221111111111111111111111", "positions_angstrom": [[2.793, 7.811, 9.137], [8.428, 9.501, 7.444], [1.246, 2.574, 9.616], [0.513, 7.761, 15.767], [6.46, 1.243, 5.968], [5.641, 3.608, 16.0], [7.334, 5.438, 5.685], [0.918, 10.482, 6.482], [5.293, 10.36, 8.213], [8.407, 6.592, 6.143], [3.147, 2.494, 6.051], [0.75, 4.652, 16.43], [5.155, 7.892, 12.592], [2.041, 4.934, 6.021], [6.105, 4.55, 7.934], [6.341, 0.931, 7.56], [5.291, 0.158, 9.789], [0.314, 2.493, 8.295], [7.405, 8.448, 8.14], [5.287, 1.301, 12.097], [0.814, 1.424, 7.204], [8.409, 8.034, 5.313], [5.873, 8.886, 7.751], [4.524, 5.526, 9.819], [0.693, 5.272, 6.889], [4.581, 0.758, 18.553], [8.381, 5.569, 11.974], [3.574, 0.929, 6.096], [9.287, 2.164, 8.688], [5.151, 2.854, 9.916], [3.861, 0.274, 7.572], [3.92, 1.171, 14.24], [2.281, 0.068, 5.584], [9.265, 8.815, 10.291], [9.595, 8.077, 14.983], [3.602, 6.837, 10.244], [9.083, 6.891, 13.967], [1.249, 7.883, 8.548], [8.931, 1.453, 10.13], [8.282, 7.082, 12.53], [1.913, 4.542, 15.349], [7.872, 6.982, 7.635], [10.147, 10.115, 5.533], [5.003, 0.852, 5.298], [4.25, 6.86, 13.492], [0.014, 8.062, 9.586], [0.218, 3.897, 7.554], [5.778, 1.496, 10.577], [0.891, 4.067, 11.966], [9.927, 5.966, 6.118], [1.153, 6.205, 8.116], [6.521, 0.673, 14.405], [7.592, 0.254, 5.307], [9.436, 1.018, 16.353], [3.555, 4.084, 8.062], [7.382, 1.61, 10.494], [4.637, 7.822, 11.048], [3.782, 4.034, 12.968], [0.887, 2.632, 11.207], [6.264, 4.364, 6.303], [5.215, 0.462, 13.515], [9.459, 10.425, 10.23], [4.833, 9.387, 13.221], [4.898, 4.13, 8.975], [1.908, 1.677, 12.0], [6.743, 2.852, 5.853], [3.355, 4.049, 6.436], [2.413, 6.387, 11.228], [0.94, 9.397, 7.686], [4.732, 4.597, 5.747], [8.635, 9.6, 5.835], [7.766, 8.52, 9.698], [4.572, 9.572, 21.789], [5.94, 7.747, 19.896], [2.669, 2.834, 17.577], [4.328, 0.782, 16.91], [1.999, 9.756, 19.425], [7.341, 0.826, 23.549], [2.043, 9.57, 21.583], [0.801, 2.572, 23.171], [7.341, 7.828, 23.561], [3.732, 8.203, 16.298], [7.341, 4.321, 23.555], [4.898, 4.326, 23.598], [9.759, 0.986, 18.361], [4.898, 7.82, 23.6], [4.577, 2.574, 21.784], [8.769, 4.038, 15.694], [8.605, 7.991, 16.261], [5.16, 2.372, 18.555], [5.831, 4.384, 19.692], [0.682, 0.752, 19.952], [6.046, 2.573, 23.178], [9.82, 9.572, 21.792], [2.587, 1.256, 16.184], [9.571, 9.447, 14.184], [6.961, 2.593, 19.54], [4.899, 0.825, 23.6], [7.292, 6.081, 21.6], [6.045, 9.572, 23.181], [8.558, 7.62, 19.856], [3.153, 7.814, 20.008], [9.674, 7.629, 18.082], [0.796, 6.073, 23.174], [1.838, 2.481, 19.425], [1.87, 6.233, 19.487], [9.05, 9.557, 18.349], [3.458, 7.822, 22.069], [6.041, 6.073, 23.181], [8.379, 4.304, 19.891], [8.256, 6.018, 17.741], [8.705, 7.824, 22.082], [6.416, 8.626, 17.605], [7.291, 9.574, 21.596], [4.55, 7.791, 18.35], [4.575, 6.074, 21.781], [10.153, 4.326, 23.602], [0.088, 2.901, 18.58], [2.094, 7.826, 23.547], [0.093, 5.807, 18.684], [9.821, 6.076, 21.788], [9.564, 4.329, 17.576], [7.262, 9.343, 19.394], [3.365, 1.076, 19.809], [3.461, 4.324, 22.066], [3.886, 9.679, 18.598], [8.39, 0.95, 19.938], [2.048, 2.575, 21.583], [6.001, 0.402, 19.33], [2.094, 4.319, 23.54], [5.322, 4.818, 14.441], [3.463, 0.823, 22.066], [8.709, 4.325, 22.081], [10.154, 0.824, 23.6], [9.824, 2.576, 21.788], [0.8, 9.57, 23.173], [9.381, 2.054, 13.952], [8.711, 0.824, 22.078], [2.094, 0.82, 23.537], [1.526, 0.053, 14.923], [7.059, 5.945, 19.522], [2.045, 6.079, 21.587], [10.152, 7.821, 23.605], [7.296, 2.578, 21.594], [2.955, 2.395, 13.276], [0.948, 8.159, 18.864], [9.778, 2.278, 11.265], [6.749, 7.605, 12.635], [1.47, 0.431, 17.701], [2.345, 5.142, 12.478], [9.106, 4.086, 13.366], [5.748, 6.14, 17.806], [2.545, 7.949, 14.857], [2.745, 4.323, 19.846], [6.342, 6.294, 15.111], [3.172, 6.243, 18.04], [9.174, 8.188, 11.76], [8.09, 2.611, 17.861], [4.373, 4.3, 17.81], [6.95, 3.733, 13.733], [10.232, 0.54, 14.749], [3.457, 4.994, 15.673], [7.464, 2.254, 15.593], [1.986, 2.942, 14.852], [6.968, 7.093, 16.576], [1.564, 5.606, 14.11]]}, "run_times": ["melt and quench of 2 cells with the learned potential PET-MAD, 64 runs (166 atoms): 2,570 to 5,156 s each on 4 vCPUs (AMD EPYC, Intel Xeon).", "r²SCAN relaxation, 128 runs (166 atoms): 388 to 4,850 s each on 16 vCPUs (AMD EPYC, Intel Xeon).", "HSE06 single point, 4 runs (166 atoms): 879 to 1,239 s each on 16 vCPUs (AMD EPYC, Intel Xeon)."]}